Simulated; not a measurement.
{"formula": "(NH4)2C4O4", "space_group": "P2_1/c", "property": "Bader charges", "method": {"name": "r²SCAN+rVV10, with Bader's analysis of the density", "program": "our DFT code", "known_error": "In our tests on over 100 crystals, our DFT code's and VASP's mean charges of an element differed by 0.01 e in the median, and by about 0.3 e at most, in perchlorates, where our DFT code's match a calculation with all the electrons."}, "notes": ["A Bader charge is not an oxidation state: in a salt it's usually smaller, and in an alloy it also counts how the atoms share the space.", "Our own script averages the atoms' charges, and gives any maximum of the density on a bond between two like atoms of a non-metal or metalloid to those atoms.", "The remaining notes are on the crystal's structure and ground state.", "In a crystal of molecules, the gap in r²SCAN+rVV10 was typically 35 to 45% narrower than by G₀W₀ in our tests."], "structure": {"cell": {"a": 3.546, "b": 7.256, "c": 11.83, "beta": 98.2}, "sites": [["C", "4e", 0.0353, 0.1364, 0.477], ["C", "4e", 0.0555, 0.5425, 0.9202], ["H", "4e", 0.3022, 0.0875, 0.0848], ["H", "4e", 0.336, 0.6729, 0.3243], ["H", "4e", 0.3371, 0.0515, 0.865], ["H", "4e", 0.3586, 0.0177, 0.2235], ["O", "4e", 0.0782, 0.198, 0.9524], ["O", "4e", 0.1216, 0.5976, 0.8245], ["N", "4e", 0.4976, 0.057, 0.1559]], "relaxed_in": "r²SCAN+rVV10", "starting_structure": "a calculated one from the Materials Cloud three-dimensional crystals database, as copied in the data set Massive Atomic Diversity"}, "values": {"mean_charges_e": {"C": 0.86, "H": 0.51, "O": -1.27, "N": -1.21}, "mean_basin_volumes_Å3": {"C": 7.5, "H": 2.5, "O": 17.2, "N": 15.3}}, "ground_state": {"method": "r²SCAN+rVV10", "program": "our DFT code", "energy_above_hull_meV_per_atom": 160, "magnetic_order": "none"}, "run_times": {"this_property": ["Our DFT code, r²SCAN+rVV10 single point with Bader charges (36 atoms, 144 k-points): 13 s on 16 vCPUs (Intel Xeon)."]}}